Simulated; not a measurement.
{"series": "dissociative adsorption, as the crystal changes (reaction: SiH₂Br₂(g) → SiH₂Br* + Br*; face: (001)-2×1; cover of the other sites: none; site: whichever two nearby dimer atoms give the lowest path)", "what_changes": "the crystal", "about": "These values are gathered from the members' own records, and the series may have further members that aren't given here. A pair of members is compared in the methods that have both. The methods disagree on it if two put it in opposite orders, each by more than any stated margin, and it's otherwise too close to tell if one is within that margin. Signs are counted likewise. A percentage is null where the mean size is within the margin. Agreement between methods doesn't show that they're right.", "quantities": [{"quantity": "the adsorption energy, in eV", "methods_and_checks": ["Plane-wave PAW DFT on slabs in the DFT code, with no zero-point terms. A learned potential proposed the structures, r²SCAN+rVV10 converged them, and any other method is a single point on those. This sort of step missed our check against measurements. Against 3 measured activation energies of hydrides' and HCl's sticking on Si(001) and Ge(001), with zero-point terms added and the lowest of our mechanisms for each, r²SCAN+rVV10 was off by 0.33 eV on average (98% of their mean size), and too low in each. On the same structures the error was 0.26 eV (77%) in HSE06-D3(BJ), 0.21 eV (62%) in rev-vdW-DF2, 0.19 eV (57%) in RPBE. An apparent activation energy of sticking is only a rough measure of the saddle's energy from the gas. RPBE has no dispersion term, so can put a state that dispersion binds, as it does a large adsorbed molecule, far too high. The methods' agreement is therefore also counted without it."], "members": [{"member": "Ge, at whichever two nearby dimer atoms give the lowest path (bare Ge and bare Ge)", "r²SCAN+rVV10": -0.59, "HSE06-D3(BJ)": -0.79, "rev-vdW-DF2": -0.53, "RPBE": 0.21}, {"member": "Si, at whichever two nearby dimer atoms give the lowest path (bare Si and bare Si)", "r²SCAN+rVV10": -0.62, "HSE06-D3(BJ)": -0.86, "rev-vdW-DF2": -0.62, "RPBE": 0.19}], "agreement": {"margin": 0.03, "all methods but RPBE": {"on_each_member's_sign": {"agree": 2, "disagree": 0}, "on_each_pair's_order": {"agree": 0, "disagree": 0, "too_close_to_tell": 1}}, "all methods": {"on_each_member's_sign": {"agree": 0, "disagree": 2}, "on_each_pair's_order": {"agree": 0, "disagree": 0, "too_close_to_tell": 1}}, "HSE06-D3(BJ) against r²SCAN+rVV10": {"on_each_member's_sign": {"agree": 2, "disagree": 0}, "on_each_pair's_order": {"agree": 0, "disagree": 0, "too_close_to_tell": 1}, "mean_difference": -0.22, "mean_absolute_difference_as_percent_of_the_mean_size": 36.4, "mean_absolute_difference_in_changes_between_members_as_percent_of_their_mean_size": 133.3}, "rev-vdW-DF2 against r²SCAN+rVV10": {"on_each_member's_sign": {"agree": 2, "disagree": 0}, "on_each_pair's_order": {"agree": 0, "disagree": 0, "too_close_to_tell": 1}, "mean_difference": 0.03, "mean_absolute_difference_as_percent_of_the_mean_size": 5.0, "mean_absolute_difference_in_changes_between_members_as_percent_of_their_mean_size": 200.0}, "RPBE against r²SCAN+rVV10": {"on_each_member's_sign": {"agree": 0, "disagree": 2}, "on_each_pair's_order": {"agree": 0, "disagree": 0, "too_close_to_tell": 1}, "mean_difference": 0.805, "mean_absolute_difference_as_percent_of_the_mean_size": 133.1, "mean_absolute_difference_in_changes_between_members_as_percent_of_their_mean_size": 33.3}}}, {"quantity": "the reaction energy, in eV", "methods_and_checks": ["Plane-wave PAW DFT on slabs in the DFT code, with no zero-point terms. A learned potential proposed the structures, r²SCAN+rVV10 converged them, and any other method is a single point on those. This sort of step missed our check against measurements. Against 3 measured activation energies of hydrides' and HCl's sticking on Si(001) and Ge(001), with zero-point terms added and the lowest of our mechanisms for each, r²SCAN+rVV10 was off by 0.33 eV on average (98% of their mean size), and too low in each. On the same structures the error was 0.26 eV (77%) in HSE06-D3(BJ), 0.21 eV (62%) in rev-vdW-DF2, 0.19 eV (57%) in RPBE. An apparent activation energy of sticking is only a rough measure of the saddle's energy from the gas. RPBE has no dispersion term, so can put a state that dispersion binds, as it does a large adsorbed molecule, far too high. The methods' agreement is therefore also counted without it."], "members": [{"member": "Ge, at whichever two nearby dimer atoms give the lowest path (bare Ge and bare Ge)", "r²SCAN+rVV10": -1.65, "HSE06-D3(BJ)": -1.84, "rev-vdW-DF2": -1.4, "RPBE": -0.62}, {"member": "Si, at whichever two nearby dimer atoms give the lowest path (bare Si and bare Si)", "r²SCAN+rVV10": -2.58, "HSE06-D3(BJ)": -2.79, "rev-vdW-DF2": -2.42, "RPBE": -1.63}], "agreement": {"margin": 0.03, "all methods but RPBE": {"on_each_member's_sign": {"agree": 2, "disagree": 0}, "on_each_pair's_order": {"agree": 1, "disagree": 0}}, "all methods": {"on_each_member's_sign": {"agree": 2, "disagree": 0}, "on_each_pair's_order": {"agree": 1, "disagree": 0}}, "HSE06-D3(BJ) against r²SCAN+rVV10": {"on_each_member's_sign": {"agree": 2, "disagree": 0}, "on_each_pair's_order": {"agree": 1, "disagree": 0}, "mean_difference": -0.2, "mean_absolute_difference_as_percent_of_the_mean_size": 9.5, "mean_absolute_difference_in_changes_between_members_as_percent_of_their_mean_size": 2.2}, "rev-vdW-DF2 against r²SCAN+rVV10": {"on_each_member's_sign": {"agree": 2, "disagree": 0}, "on_each_pair's_order": {"agree": 1, "disagree": 0}, "mean_difference": 0.205, "mean_absolute_difference_as_percent_of_the_mean_size": 9.7, "mean_absolute_difference_in_changes_between_members_as_percent_of_their_mean_size": 9.7}, "RPBE against r²SCAN+rVV10": {"on_each_member's_sign": {"agree": 2, "disagree": 0}, "on_each_pair's_order": {"agree": 1, "disagree": 0}, "mean_difference": 0.99, "mean_absolute_difference_as_percent_of_the_mean_size": 46.8, "mean_absolute_difference_in_changes_between_members_as_percent_of_their_mean_size": 8.6}}}]}